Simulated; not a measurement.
{"formula": "NaFe2Mo2O8(OH)·H2O", "space_group": "Cm", "property": "electric field gradients and quadrupole couplings", "method": {"name": "r²SCAN+U (U = 2.5 eV on Fe and 2.7 eV on Mo)", "program": "dft", "known_error": "In our tests on 74 crystals, none a known magnet or with a U, 83 quadrupole couplings lay typically 10% from the measured ones, but small ones can be far off, and in four salts with nearly degenerate d orbitals Fe's Mössbauer splittings were mostly 1.6 to 3 times too large."}, "notes": ["The gradients are for atoms at rest. Vzz is the tensor's principal value of largest size. A coupling is the size of eQVzz/h, for the isotope's tabulated quadrupole moment Q (Stone, IAEA, INDC(NDS)-0833, 2021). A site's number counts its element's sites in the structure's order.", "The gradients are those of the magnetic state, whose order, uneven filling of the orbitals or slight distortion can give a site a gradient or an asymmetry that the structure's symmetry forbids. Where it makes a site's atoms differ, the largest is given. An NQR line leaves out the hyperfine field of that order, which would split it.", "Our tests had no ²H. Where water or a CH₃, NH₃ or NH₄ group turns, a measured coupling is an average, and can be far smaller.", "The remaining notes are on the crystal's structure and ground state.", "In our tests on oxides, the gap in r²SCAN with a U missed measured ones by 0.5 eV on average, and was about as often too wide as too narrow.", "r²SCAN+U can choose the wrong magnetic order, or give one to a crystal that really has none."], "caution": "Some of these results are doubtful; see the notes after them.", "values": {"sites": {"Na": {"Vzz_1e21_V_per_m2": 1.0, "asymmetry": 0.25, "Vzz_axis": "at 75° to its shortest bond (to O)", "isotope": "23Na", "quadrupole_coupling_size_MHz": 2.52, "highest_NQR_line_MHz": 1.27}, "Fe": {"Vzz_1e21_V_per_m2": 18.1, "asymmetry": 0.16}, "Mo1": {"Vzz_1e21_V_per_m2": -3.87, "asymmetry": 0.65, "isotope": "95Mo", "quadrupole_coupling_size_MHz": 2.06, "highest_NQR_line_MHz": 0.578}, "Mo2": {"Vzz_1e21_V_per_m2": -3.83, "asymmetry": 0.8, "isotope": "95Mo", "quadrupole_coupling_size_MHz": 2.04, "highest_NQR_line_MHz": 0.557}, "O1": {"Vzz_1e21_V_per_m2": 8.99, "asymmetry": 0.0, "isotope": "17O", "quadrupole_coupling_size_MHz": 5.56, "highest_NQR_line_MHz": 1.67}, "O2": {"Vzz_1e21_V_per_m2": 1.53, "asymmetry": 0.75, "isotope": "17O", "quadrupole_coupling_size_MHz": 0.95, "highest_NQR_line_MHz": 0.262}, "O3": {"Vzz_1e21_V_per_m2": -3.74, "asymmetry": 0.76, "isotope": "17O", "quadrupole_coupling_size_MHz": 2.31, "highest_NQR_line_MHz": 0.636}, "O4": {"Vzz_1e21_V_per_m2": -3.79, "asymmetry": 0.69, "isotope": "17O", "quadrupole_coupling_size_MHz": 2.35, "highest_NQR_line_MHz": 0.654}, "O5": {"Vzz_1e21_V_per_m2": 1.99, "asymmetry": 0.63, "isotope": "17O", "quadrupole_coupling_size_MHz": 1.23, "highest_NQR_line_MHz": 0.347}, "O6": {"Vzz_1e21_V_per_m2": -8.7, "asymmetry": 0.95, "isotope": "17O", "quadrupole_coupling_size_MHz": 5.38, "highest_NQR_line_MHz": 1.44}, "O7": {"Vzz_1e21_V_per_m2": 2.64, "asymmetry": 0.33, "isotope": "17O", "quadrupole_coupling_size_MHz": 1.63, "highest_NQR_line_MHz": 0.479}, "O8": {"Vzz_1e21_V_per_m2": 2.68, "asymmetry": 0.26, "isotope": "17O", "quadrupole_coupling_size_MHz": 1.66, "highest_NQR_line_MHz": 0.491}, "H1": {"Vzz_1e21_V_per_m2": 3.57, "asymmetry": 0.01, "isotope": "2H", "quadrupole_coupling_size_MHz": 0.247, "highest_NQR_line_MHz": 0.186}, "H2": {"Vzz_1e21_V_per_m2": 2.98, "asymmetry": 0.07, "isotope": "2H", "quadrupole_coupling_size_MHz": 0.206, "highest_NQR_line_MHz": 0.158}, "H3": {"Vzz_1e21_V_per_m2": 1.51, "asymmetry": 0.18, "isotope": "2H", "quadrupole_coupling_size_MHz": 0.104, "highest_NQR_line_MHz": 0.083}}}, "structure": {"cell": {"a": 9.506, "b": 6.414, "c": 7.614, "beta": 116.42}, "sites": [["Na", "2a", -0.0009, 0, -0.0017], ["Fe", "4b", 0.2458, 0.2441, 0.503], ["Mo", "2a", 0.4167, 0, 0.2091], ["Mo", "2a", 0.5819, 0, 0.7907], ["O", "2a", 0.1435, 0, 0.5773], ["O", "2a", 0.2584, 0, 0.9779], ["O", "2a", 0.3345, 0, 0.3829], ["O", "2a", 0.6707, 0, 0.6237], ["O", "2a", 0.7368, 0, 0.0256], ["O", "2a", 0.8477, 0, 0.4127], ["O", "4b", 0.0345, 0.2757, 0.2373], ["O", "4b", 0.4642, 0.2247, 0.7592], ["H", "2a", 0.1758, 0, 0.7185], ["H", "2a", 0.8112, 0, 0.2686], ["H", "2a", 0.9706, 0, 0.4795]], "relaxed_in": "r²SCAN+U (U = 2.5 eV on Fe and 2.7 eV on Mo)", "starting_structure": "a calculated one from the Materials Project"}, "ground_state": {"method": "r²SCAN+U", "program": "dft", "energy_above_hull_meV_per_atom": 14, "magnetic_order": "antiferromagnetic"}, "notes_on_the_results": {"notes": ["Where the asymmetry is near 1, Vzz's sign and axis say little.", "The remaining notes are on the crystal's structure and ground state.", "The electrons with a U may settle in several states, and this is the lowest that a search found in this cell."]}, "run_times": {"this_property": ["r²SCAN+U single point with electric field gradients (18 atoms, 196 k-points, spin-polarised): 89 s on 16 vCPUs (Intel Xeon)."]}}